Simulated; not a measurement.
{"formula": "TiPd7Cu4", "space_group": "P-3m1", "property": "relaxed structure and formation energy", "method": {"name": "r²SCAN", "program": "dft", "known_error": "On alloys and other crystals with few anions or none in our tests, it missed measured formation enthalpies by 0.05 eV per atom and volumes by 1.5% on average. Its competing phases and elements may have used any of our builds. Put on one zero, their energies agreed within 0.13 meV per atom in nine of ten, but about one magnetic run in fifty ended in another state."}, "notes": ["A learned potential took the relaxation's first steps, and DFT finished it. No distortion of lower symmetry was looked for, except any that an order of spins or orbitals brings, so the crystal may be unstable against one.", "The hull is built from a list of measured and predicted phases of these elements, in the same method. Most of those were relaxed by a learned potential and then loosely by DFT, which in a few left the potential's cell as it was.", "In our tests the cohesive energies of 22 transition metals missed by 0.4 eV per atom on average, and a compound carries its elements' errors in proportion.", "The states at the Fermi level are averaged over about 0.1 eV.", "A label such as Pd1 counts that element's sites, in the structure's order.", "The formation energy is relative to ω-Ti (lower in r²SCAN than its usual form), fcc Pd (ferromagnetic in r²SCAN, unlike the real metal; the moments lower that metal by about 10 meV per Pd atom) and fcc Cu.", "Our list of phases has no other structure of this formula, so none was compared."], "values": {"formation_energy_eV_per_atom": -0.231, "energy_above_hull_meV_per_atom": 73, "cohesive_energy_eV_per_atom": 4.31, "band_gap_eV": 0.0, "states_at_fermi_level_per_eV_per_atom": 0.47, "unenhanced_sommerfeld_coefficient_mJ_per_K2_per_mol_of_atoms": 1.11, "density_g_per_cm3": 10.42, "volume_Å3_per_atom": 13.9, "magnetic_order": "none", "dimensions_of_bonding": 3, "is_polar": false, "nearest_neighbours_Å": {"Cu–Cu": 2.48, "Ti–Pd": 2.49, "Pd–Cu": 2.55}, "neighbours": {"Ti": "8 Pd (2 at 2.49 and 6 at 2.62 Å) and 6 Cu at 3.06 Å", "Pd1": "6 Cu at 2.66 Å and 8 Pd (2 at 2.75 and 6 at 2.94 Å)", "Pd2": "1 Ti at 2.49 Å, 6 Cu (3 at 2.57 and 3 at 3.05 Å) and 7 Pd (3 at 2.74, 1 at 2.75 and 3 at 2.96 Å)", "Pd3": "3 Ti at 2.62 Å, 4 Cu (3 at 2.64 and 1 at 2.66 Å) and 7 Pd (1 at 2.79, 3 at 2.96 and 3 at 3.02 Å)", "Pd4": "4 Cu at 2.55 Å and 7 Pd (3 at 2.74, 1 at 2.79 and 3 at 2.94 Å)", "Cu1": "1 Cu at 2.48 Å and 10 Pd (4 at 2.55, 3 at 2.66 and 3 at 3.05 Å)", "Cu2": "1 Cu at 2.48 Å, 7 Pd (3 at 2.57, 3 at 2.64 and 1 at 2.66 Å) and 3 Ti at 3.06 Å"}, "lowest_mixture_of_other_formulas": [{"formula": "TiPd6Cu5", "space_group": "Cmmm", "share_of_atoms": 0.364, "formation_energy_eV_per_atom": -0.299, "structure_is_from": "OQMD"}, {"formula": "Pd3Cu4", "space_group": "R-3", "share_of_atoms": 0.318, "formation_energy_eV_per_atom": -0.121, "structure_is_from": "Alexandria"}, {"formula": "TiPd5", "space_group": "Cmmm", "share_of_atoms": 0.318, "formation_energy_eV_per_atom": -0.491, "structure_is_by_analogy": true}], "energy_above_that_mixture_meV_per_atom": 73}, "structure": {"cell": {"a": 4.285, "c": 10.487}, "sites": [["Ti", "1a", 0, 0, 0], ["Pd", "1b", 0, 0, 0.5], ["Pd", "2c", 0, 0, 0.2374], ["Pd", "2d", "1/3", "2/3", 0.0828], ["Pd", "2d", "1/3", "2/3", 0.3486], ["Cu", "2d", "1/3", "2/3", 0.5922], ["Cu", "2d", "1/3", "2/3", 0.829]], "relaxed_in": "r²SCAN", "before_relaxation": {"source": "a calculated one from the Alexandria database", "space_group": "P-3m1", "cell": {"a": 4.334, "c": 10.628}, "sites": [["Ti", "1a", 0, 0, 0], ["Pd", "1b", 0, 0, 0.5], ["Pd", "2c", 0, 0, 0.2367], ["Pd", "2d", "1/3", "2/3", 0.0822], ["Pd", "2d", "1/3", "2/3", 0.348], ["Cu", "2d", "1/3", "2/3", 0.5913], ["Cu", "2d", "1/3", "2/3", 0.8289]]}}, "notes_on_the_results": {"notes": ["No lower state came from starting with parallel or opposed spins."]}, "run_times": {"relaxation_and_ground_state": ["The learned potential PET-MAD, first guess at the structure, which DFT may not use (12 atoms): 10 s on 4 vCPUs (Intel Xeon).", "r²SCAN single point, 7 runs (12 atoms): from 12 s (243 k-points, light settings) to 35 s (576 k-points) on 4 vCPUs (Intel Xeon), summing to 2.5 min.", "r²SCAN single point, 3 runs (24 atoms, 128 k-points, spin-polarised, light settings): 17 to 49 s each on 16 vCPUs (Intel Xeon), summing to 1.8 min.", "r²SCAN relaxation (12 atoms, 243 k-points, 5 steps): 14 s on 16 vCPUs (Intel Xeon).", "r²SCAN single point with band energies (12 atoms, 243 k-points, bands at 139 k-points): 19 s on 16 vCPUs (Intel Xeon).", "Together these used 49 vCPU-minutes."]}}